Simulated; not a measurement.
{"formula": "Ba2CdSbP", "space_group": "P2_1/m", "property": "orbital make-up of the electronic states", "method": {"name": "r²SCAN+rVV10, with Löwdin's projections of the states", "program": "our DFT code", "known_error": "In our tests on 61 crystals, our DFT code and VASP agreed within 0.05 eV on a centre and 1 point on a share nine times in ten, but another choice of orbitals often changes a share by 10 to 60% of itself, and typically moves a centre by 0.1 eV, or by 0.3 for an early metal's d and 0.7 for a metal's p."}, "notes": ["Our DFT code projects the states on free atoms' orbitals, made orthogonal by Löwdin's method, and our own script averages over energy, so counts and shares are approximate.", "A shell's centre is the mean energy of the middle 80% of its filled states, over all its element's atoms, and its marks are the means around their 10% and 90% points. Its count includes its share of the bonds, so a formally empty shell has one too.", "In our tests against measurement (in arXiv:1505.05245 and arXiv:2007.11150), r²SCAN put the d states of Zn and Cd 1.6 to 3.2 eV too high.", "Energies are from the valence-band top, and states are counted down to −17 eV. A shell may have gaps between its marks, so its centre is a mean and needn't be a level. Weight in a distant band can pull a mark far out, and the centre too.", "The shares of the highest filled and the lowest empty state are means over any states that are degenerate with them. Those within 0.3 eV can differ, since a flatter band nearby can outweigh that state.", "The rest of the states lies in shells that aren't named, such as most elements' outer s, or in no orbital, as between the atoms. Most metals' empty p shells aren't projected on, so their neighbours' counts and shares take in part of that weight.", "The empty d shell of Ba is projected on for the shares, and not for the counts.", "The d shell of Ba is wide enough to take in part of the neighbours' states, so its weight in the filled states can be too high.", "These states are calculated without spin–orbit coupling, which would split Ba 5p and Sb 5p.", "The remaining notes are on the crystal's structure and ground state.", "Without spin–orbit coupling, a narrow gap in r²SCAN+rVV10 of a compound of Sb, Te, Hg or Tl can be too wide as well as too narrow."], "structure": {"cell": {"a": 8.009, "b": 4.708, "c": 9.767, "beta": 105.83}, "sites": [["Ba", "2e", 0.1748, 0.25, 0.3928], ["Ba", "2e", 0.2285, 0.25, 0.9689], ["Cd", "2e", 0.5189, 0.25, 0.7285], ["Sb", "2e", 0.6855, 0.25, 0.306], ["P", "2e", 0.8377, 0.25, 0.8261]], "relaxed_in": "r²SCAN+rVV10", "starting_structure": "a calculated one from the Alexandria database"}, "values": {"filled_shells": {"Ba 5p": {"electrons_per_atom": 6.0, "centre_eV": -13.43, "lower_mark_eV": -13.7, "upper_mark_eV": -13.0}, "Cd 4d": {"electrons_per_atom": 10.0, "centre_eV": -8.99, "lower_mark_eV": -9.7, "upper_mark_eV": -8.2}, "Sb 5s": {"electrons_per_atom": 1.8, "centre_eV": -8.67, "lower_mark_eV": -9.6, "upper_mark_eV": -6.7}, "Sb 5p": {"electrons_per_atom": 4.7, "centre_eV": -1.64, "lower_mark_eV": -3.7, "upper_mark_eV": -0.8}, "P 3p": {"electrons_per_atom": 4.9, "centre_eV": -1.4, "lower_mark_eV": -3.6, "upper_mark_eV": -0.7}}, "shares_within_0.3_eV_of_the_valence_band_top_percent": {"Sb 5p": 48, "P 3p": 36, "Ba 5d": 8, "Cd 4d": 2, "the rest": 5}, "shares_within_0.3_eV_of_the_conduction_band_bottom_percent": {"Ba 5d": 75, "P 3p": 3, "Sb 5p": 3, "the rest": 19}, "shares_of_the_highest_filled_state_percent": {"Sb 5p": 53, "P 3p": 38, "Cd 4d": 2, "Ba 5d": 2, "the rest": 4}, "shares_of_the_lowest_empty_state_percent": {"Ba 5d": 76, "P 3p": 2, "Sb 5p": 2, "the rest": 20}}, "ground_state": {"method": "r²SCAN+rVV10", "program": "our DFT code", "energy_above_hull_meV_per_atom": 26, "magnetic_order": "none"}, "notes_on_the_results": {"notes": ["The highest energy at which Ba 5p holds most of the states is −13.11 eV, and the next band begins 3.10 eV above that."]}, "run_times": {"this_property": ["Our DFT code, r²SCAN+rVV10 single point with density of states, 2 runs (10 atoms, 72 k-points, 576-point k-mesh for the density of states): 33 to 52 s each on 16 vCPUs (Intel Xeon).", "Of these, the runs added for the analysis of the shells (methods run: r²SCAN+rVV10) used 14 vCPU-minutes.", "Of these, the runs added for the analysis of the band edges (methods run: r²SCAN+rVV10) used 8.8 vCPU-minutes.", "A calculation may also rest on runs that weren't added for it."]}}